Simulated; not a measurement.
{"material": "amorphous Hf₅₉Bi₁₄Ba₆Te₂₁ oxide", "family": "optical oxide films and glasses", "design": {"base": "Hf", "second": "Ba", "second_percent": 6, "third": "Te", "third_percent": 21, "fourth": "Bi", "fourth_percent": 14}, "nominal_atomic_percent": {"Ba": 2.09, "Bi": 4.88, "Hf": 20.56, "O": 65.16, "Te": 7.32}, "method": "One cell of this glass, which learned potentials quenched from the melt and DFT then relaxed. One cell's values scatter about the glass's. Springs kept the hot anions from pairing. So fast a quench leaves more disorder than a real glass has, and the composition may really crystallise or unmix. VASP then calculated the cells in r²SCAN+rVV10 at one k-point, without spin. A cell counts as relaxed if no force is over 0.15 eV/Å. A learned potential proposes how the ions follow a strain or a field, and directions in which it slides are pinned. That can leave one cell's modulus a fifth too high. The moduli are Voigt's averages, an upper bound. Neighbours are counted within 1.32 times the cation's usual distance to its three nearest anions, and their means are over the cations. The mean bond length averages each kind of bond's median. The formation energy is from the elements' crystals and molecules, whose runs had their own cutoff and k-meshes, with no correction. The electrons' responses are plain r²SCAN's. The spectrum is of independent electrons on a finer mesh, with the empty bands raised by HSE06's shift. Tauc's line is fitted where α is 30,000 to 200,000 per cm, and no gap is given where it ends well below the cells' lowest transitions. The index is at 633 nm, from ε∞ in a finite field, with that spectrum's dispersion.", "check_against_measurements": {"summary": "Against measurements on dense films and bulk glasses of oxides and oxynitrides, this method's mean error, and its root-mean-square error in a change, were: density 1% low and 5% (45 cases); Young's modulus 18% low and 21% (29 cases); index 1% high and 3% (34 cases); dielectric constant κ 3% low and 37% (76 cases); Tauc gap 13% low and 23% (31 cases, and 1 with no value). Over amorphous materials of all sorts, they were 1% high and 2% for 50 bond lengths, and 1% high and 13% for 53 coordination numbers. No formation energy or thermal conductivity was compared.", "properties": {"density": {"bar": "met", "least_change_taken_as_resolved": "12%"}, "Young's modulus": {"bar": "missed, with an error in a change of 21% (23% among films), against a bar of 11% and 64% for predicting no change", "least_change_taken_as_resolved": "26%"}, "refractive index": {"bar": "missed, with an error in a change of 4.1% among films, against a bar of 3.5% and 19% for predicting no change", "least_change_taken_as_resolved": "7%"}, "dielectric constant κ": {"bar": "missed, with an error in a change of 37% (45% among films), against a bar of 15% and 90% for predicting no change", "least_change_taken_as_resolved": "57%"}, "Tauc gap": {"bar": "missed, with an error in a change of 23%, against a bar of 9% and 39% for predicting no change", "least_change_taken_as_resolved": "26%"}, "mean bond length": {"bar": "missed, with an error in a change of 2.7% among films, against a bar of 2% and 22% for predicting no change", "least_change_taken_as_resolved": "4%"}, "mean coordination number": {"bar": "missed, with an error in a change of 13% (15% among films), against a bar of 10% and 69% for predicting no change", "least_change_taken_as_resolved": "17%"}}}, "atoms_in_the_cell": {"Ba": 2, "Bi": 6, "Hf": 20, "O": 65, "Te": 7}, "density_g_per_cm3": 7.868, "youngs_modulus_gpa": 88.152, "mean_coordination": 5.943, "mean_bond_length_angstrom": 2.173, "formation_energy_ev_per_atom": -2.792, "static_dielectric_constant": 18.826, "refractive_index": 2.108, "tauc_gap_ev": 3.913, "bulk_modulus_gpa": 69.485, "shear_modulus_gpa": 34.206, "electronic_dielectric_constant": 4.259, "hse06_gap_between_levels_at_gamma_ev": 3.908, "failures": [], "structure_from_the_learned_potential": {"cubic_cell_side_angstrom": 11.434, "positions_angstrom": {"Ba": [[10.941, 7.862, 11.205], [3.492, 8.466, 1.416]], "Bi": [[6.693, 2.541, 4.543], [9.046, 5.388, 3.985], [11.268, 10.659, 2.967], [5.087, 10.159, 8.298], [0.277, 4.374, 7.467], [3.911, 3.995, 6.803]], "Hf": [[1.237, 11.34, 0.086], [7.577, 8.048, 1.939], [5.915, 9.902, 4.945], [3.165, 3.825, 2.236], [8.141, 5.436, 0.163], [0.622, 3.201, 3.971], [7.907, 10.764, 10.327], [5.409, 4.11, 10.241], [2.159, 6.057, 4.634], [6.411, 7.339, 9.574], [9.633, 1.938, 1.552], [7.228, 1.287, 7.663], [7.292, 4.672, 7.483], [9.642, 2.066, 9.657], [6.4, 2.999, 1.416], [5.808, 6.084, 3.701], [4.583, 1.01, 10.847], [7.317, 11.251, 2.364], [5.388, 7.117, 6.593], [2.442, 3.184, 10.181]], "O": [[5.974, 5.327, 5.689], [2.314, 2.435, 3.298], [2.439, 1.22, 10.49], [5.055, 3.072, 3.042], [11.175, 0.528, 10.089], [6.307, 11.424, 6.533], [7.735, 1.892, 2.603], [8.401, 3.573, 0.895], [11.12, 8.267, 8.032], [8.247, 3.053, 8.578], [6.133, 0.419, 4.013], [4.287, 2.565, 9.385], [10.835, 3.152, 5.726], [7.227, 4.484, 3.313], [5.834, 7.282, 2.041], [1.975, 7.122, 11.156], [1.7, 3.599, 0.703], [2.201, 3.661, 8.134], [7.412, 9.564, 3.454], [3.814, 5.531, 3.343], [3.514, 4.931, 10.511], [7.731, 7.016, 3.857], [2.016, 10.825, 3.903], [5.22, 7.771, 4.667], [9.869, 5.35, 10.598], [4.687, 7.144, 10.703], [10.973, 9.513, 5.443], [10.518, 3.339, 2.702], [0.371, 6.758, 5.637], [0.125, 0.839, 1.501], [6.366, 0.456, 9.371], [1.586, 4.285, 5.555], [0.825, 9.674, 1.19], [10.973, 2.465, 8.171], [7.537, 7.427, 11.241], [6.103, 4.84, 0.654], [5.598, 0.766, 1.374], [3.984, 10.118, 5.66], [2.339, 8.082, 4.115], [1.032, 9.801, 9.943], [6.306, 2.432, 10.924], [7.507, 9.944, 0.774], [3.109, 11.416, 1.161], [4.305, 10.57, 10.332], [9.642, 9.701, 9.946], [0.822, 4.556, 9.968], [4.112, 2.942, 0.593], [1.386, 4.925, 3.086], [10.695, 2.834, 11.313], [6.259, 2.917, 6.939], [7.116, 5.227, 9.744], [4.771, 10.059, 2.951], [7.082, 6.722, 7.735], [8.719, 0.992, 11.271], [8.888, 0.42, 8.649], [6.817, 9.299, 9.359], [5.093, 4.998, 8.278], [6.345, 8.909, 6.584], [9.03, 6.614, 1.638], [8.63, 1.451, 5.968], [4.635, 7.896, 8.337], [3.426, 6.117, 6.244], [8.66, 4.877, 6.094], [9.287, 0.041, 2.395], [11.201, 1.147, 4.35]], "Te": [[3.101, 6.665, 9.737], [11.055, 10.433, 8.862], [2.216, 9.577, 5.294], [10.498, 1.325, 6.166], [10.452, 7.938, 6.287], [4.095, 0.382, 2.765], [11.424, 4.568, 0.253]]}}, "structure_relaxed_by_dft": {"cubic_cell_side_angstrom": 11.406, "positions_angstrom": {"Ba": [[10.966, 7.844, 11.193], [3.61, 8.617, 1.181]], "Bi": [[6.725, 2.587, 4.56], [9.047, 5.369, 3.913], [11.247, 10.63, 3.006], [5.055, 10.123, 8.306], [0.276, 4.376, 7.45], [3.911, 3.981, 6.692]], "Hf": [[1.225, 11.343, 0.126], [7.564, 8.039, 1.931], [5.905, 9.883, 4.953], [3.152, 3.822, 2.211], [8.132, 5.413, 0.15], [0.615, 3.185, 3.964], [7.886, 10.724, 10.327], [5.4, 4.099, 10.217], [2.136, 6.069, 4.571], [6.432, 7.309, 9.529], [9.608, 1.926, 1.574], [7.191, 1.27, 7.67], [7.257, 4.63, 7.463], [9.587, 2.084, 9.677], [6.382, 3.01, 1.44], [5.779, 6.08, 3.651], [4.598, 0.993, 10.862], [7.288, 11.234, 2.395], [5.342, 7.077, 6.563], [2.424, 3.119, 10.083]], "O": [[5.894, 5.275, 5.631], [2.301, 2.421, 3.27], [2.469, 1.157, 10.438], [5.031, 3.092, 3.073], [11.13, 0.549, 10.104], [6.263, 11.37, 6.565], [7.728, 1.896, 2.61], [8.39, 3.549, 0.858], [11.119, 8.27, 8.006], [8.188, 3.047, 8.572], [6.157, 0.436, 4.062], [4.291, 2.539, 9.373], [10.811, 3.137, 5.728], [7.206, 4.484, 3.22], [5.806, 7.292, 2.002], [2.029, 7.136, 11.055], [1.706, 3.569, 0.658], [2.194, 3.584, 8.057], [7.385, 9.536, 3.467], [3.787, 5.524, 3.32], [3.479, 4.863, 10.458], [7.689, 7.003, 3.827], [2.035, 10.814, 3.878], [5.217, 7.759, 4.653], [9.859, 5.312, 10.542], [4.721, 6.998, 10.625], [10.872, 9.535, 5.461], [10.436, 3.352, 2.748], [0.368, 6.81, 5.573], [0.124, 0.867, 1.546], [6.328, 0.443, 9.387], [1.582, 4.286, 5.512], [0.846, 9.668, 1.197], [10.919, 2.476, 8.184], [7.54, 7.409, 11.213], [6.094, 4.842, 0.644], [5.579, 0.785, 1.427], [3.956, 10.106, 5.653], [2.372, 8.083, 4.05], [1.048, 9.822, 9.943], [6.302, 2.43, 10.912], [7.474, 9.923, 0.795], [3.092, 0.071, 1.216], [4.39, 10.46, 10.478], [9.642, 9.692, 9.963], [0.824, 4.529, 9.903], [4.134, 2.92, 0.617], [1.354, 4.909, 3.044], [10.686, 2.827, 11.312], [6.201, 2.886, 6.925], [7.11, 5.219, 9.707], [4.755, 10.07, 2.979], [7.061, 6.681, 7.672], [8.688, 0.982, 11.279], [8.851, 0.427, 8.665], [6.82, 9.273, 9.322], [5.08, 4.969, 8.22], [6.262, 8.893, 6.626], [9.025, 6.569, 1.644], [8.591, 1.442, 5.98], [4.599, 7.856, 8.329], [3.389, 6.117, 6.209], [8.558, 4.753, 6.011], [9.267, 0.027, 2.419], [11.185, 1.136, 4.372]], "Te": [[3.118, 6.589, 9.653], [11.036, 10.437, 8.875], [2.223, 9.543, 5.244], [10.459, 1.324, 6.176], [10.41, 7.938, 6.288], [4.068, 0.414, 2.826], [0.016, 4.553, 0.216]]}}, "run_times": ["melt and quench on the learned potential PET-MAD-S 1.6 (with VASP's single points, to correct its pressure), 6 runs (98 to 103 atoms): 7,524 to 14,434 s each on 4 vCPUs (AMD EPYC).", "r²SCAN+rVV10 relaxation in VASP, 6 runs (98 to 103 atoms): 389 to 810 s each on 16 vCPUs (AMD EPYC, Intel Xeon).", "r²SCAN response to a field in VASP, 4 runs (98 to 101 atoms): 1,085 to 3,189 s each on 16 vCPUs (AMD EPYC, Intel Xeon).", "r²SCAN+rVV10 force constants in VASP, 4 runs (98 to 101 atoms): 500 to 925 s each on 16 vCPUs (AMD EPYC, Intel Xeon).", "r²SCAN+rVV10 elastic constants in VASP, 6 runs (98 to 103 atoms): 1,249 to 3,059 s each on 16 vCPUs (AMD EPYC, Intel Xeon).", "HSE06 levels in VASP, 4 runs (98 to 101 atoms): 315 to 520 s each on 16 vCPUs (AMD EPYC, Intel Xeon).", "r²SCAN optical spectrum in VASP, 4 runs (98 to 101 atoms): 903 to 1,223 s each on 16 vCPUs (AMD EPYC).", "r²SCAN response to a field in VASP (again, by damped steps, as the Born charges had missed their sum rule), 2 runs (100 atoms): 2,678 to 3,795 s each on 16 vCPUs (AMD EPYC)."]}